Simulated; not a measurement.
{"formula": "Cs2PbMnCl6", "space_group": "Fm-3m", "property": "Bader charges", "method": {"name": "r²SCAN+U+rVV10 (U = 1.7 eV on Mn), with Bader's analysis of the density", "program": "our DFT code", "known_error": "In our tests on over 100 crystals, our DFT code's and VASP's mean charges of an element differed by 0.01 e in the median, and by about 0.3 e at most, in perchlorates, where our DFT code's match a calculation with all the electrons."}, "notes": ["A Bader charge is not an oxidation state: in a salt it's usually smaller, and in an alloy it also counts how the atoms share the space.", "Our own script averages the atoms' charges, and gives any maximum of the density on a bond between two like atoms of a non-metal or metalloid to those atoms.", "The values leave out spin–orbit coupling.", "The remaining notes are on the crystal's structure and ground state.", "In our tests on five chlorides and bromides, the gap in r²SCAN with a U was up to 1.5 eV too narrow.", "With spin–orbit coupling a gap in r²SCAN+U+rVV10 is usually too narrow, so it needn't be nearer the real one than the gap without.", "r²SCAN+U+rVV10 can choose the wrong magnetic order, or give one to a crystal that really has none."], "structure": {"cell": {"a": 10.686}, "sites": [["Cs", "8c", 0.25, 0.25, 0.25], ["Pb", "4a", 0, 0, 0], ["Mn", "4b", 0.5, 0.5, 0.5], ["Cl", "24e", 0.2644, 0, 0]], "relaxed_in": "r²SCAN+U+rVV10 (U = 1.7 eV on Mn)", "starting_structure": "a calculated one from the Alexandria database"}, "values": {"mean_charges_e": {"Cs": 0.89, "Pb": 1.33, "Mn": 1.46, "Cl": -0.76}, "mean_basin_volumes_Å3": {"Cs": 39.0, "Pb": 22.7, "Mn": 11.0, "Cl": 32.2}}, "ground_state": {"method": "r²SCAN+U+rVV10", "program": "our DFT code", "energy_above_hull_meV_per_atom": 8, "magnetic_order": "antiferromagnetic"}, "run_times": {"this_property": ["Our DFT code, r²SCAN+U+rVV10 single point with Bader charges (20 atoms, 64 k-points, spin-polarised): 31 s on 16 vCPUs (Intel Xeon)."]}}